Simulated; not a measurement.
{"formula": "Sr3In2N4", "space_group": "C2/c", "property": "band gap", "method": {"name": "HSE06, without phonons or spin–orbit coupling, but for the values that name the coupling", "program": "dft", "known_error": "In our tests on 150 semiconductors to which it gave 1 to 4 eV, HSE06 missed the measured gap by 0.3 eV on average, and was up to about 1 eV too narrow in ionic ones."}, "caution": "The crystal's structure or ground state is in some doubt; see the notes after the results.", "structure": {"cell": {"a": 11.507, "b": 9.126, "c": 6.096, "beta": 90.76}, "sites": [["Sr", "4e", 0, 0.1042, 0.25], ["Sr", "8f", 0.1141, 0.3634, 0.5511], ["In", "8f", 0.2037, 0.1189, 0.8994], ["N", "8f", 0.1134, 0.3277, 0.0128], ["N", "8f", 0.1555, 0.0862, 0.5574]], "relaxed_in": "r²SCAN", "starting_structure": "a calculated one from the Alexandria database"}, "values": {"band_gap_eV": 1.76, "gap_type": "direct", "valence_top_at": "Γ", "conduction_bottom_at": "Γ", "least_direct_gap_eV": 1.76, "band_gap_with_spin_orbit_eV": 1.76}, "ground_state": {"method": "r²SCAN", "program": "dft", "energy_above_hull_meV_per_atom": 110, "band_gap_eV": 1.23, "magnetic_order": "none"}, "notes_on_the_results": {"notes": ["Spin–orbit coupling doesn't change the gap in r²SCAN on this structure, and so is taken not to change HSE06's.", "The remaining notes are on the crystal's structure and ground state.", "Learned potentials relaxed some other structures of this formula and put them higher, and DFT didn't calculate them, so one may still be lower."]}, "run_times": {"this_property": ["HSE06 single point with band energies (18 atoms, 50 k-points, bands at 3 k-points): 20 s on 16 vCPUs (AMD EPYC).", "r²SCAN+SOC single point with band energies (18 atoms, 30 k-points, with a search for the band edges over many further k-points): 12 s on 16 vCPUs (AMD EPYC).", "Together these used 8.5 vCPU-minutes.", "Of these, the runs added for a study of the band edges with spin–orbit coupling (methods run: r²SCAN+SOC) used 3.2 vCPU-minutes.", "A calculation may also rest on runs that weren't added for it."]}}